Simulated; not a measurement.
{"formula": "C10H10Cl2N6O2Zn", "space_group": "P2_1/m", "property": "electric field gradients and quadrupole couplings", "method": {"name": "r²SCAN+rVV10", "program": "dft", "known_error": "In our tests on 74 crystals, 83 quadrupole couplings of various elements lay typically 10% from the measured ones, and within 25% four times in five, though small ones can be far off."}, "notes": ["The gradients are for atoms at rest. Vzz is the tensor's principal value of largest size. A coupling is the size of eQVzz/h, for the isotope's tabulated quadrupole moment Q (Stone, IAEA, INDC(NDS)-0833, 2021). A site's number counts its element's sites in the structure's order.", "Our tests had no ²H, and no ¹⁴N in a molecule. Where water or a CH₃, NH₃ or NH₄ group turns, a measured coupling is an average, and can be far smaller.", "The remaining notes are on the crystal's structure and ground state.", "In a crystal of molecules, the gap in r²SCAN+rVV10 was typically 35 to 45% narrower than by G₀W₀ in our tests."], "structure": {"cell": {"a": 5.226, "b": 19.019, "c": 6.815, "beta": 103.72}, "sites": [["Zn", "2e", 0.1436, 0.25, 0.1977], ["C", "4f", 0.218, 0.6041, 0.7167], ["C", "4f", 0.4103, 0.6506, 0.6853], ["C", "4f", 0.3628, 0.1362, 0.9852], ["C", "4f", 0.4459, 0.5888, 0.042], ["C", "4f", 0.4742, 0.5546, 0.2433], ["O", "4f", 0.3145, 0.0598, 0.6281], ["N", "4f", 0.2355, 0.5734, 0.8947], ["N", "4f", 0.2663, 0.5193, 0.2715], ["N", "4f", 0.3832, 0.1668, 0.1644], ["H", "4f", 0.0477, 0.5928, 0.595], ["H", "4f", 0.0989, 0.5159, 0.1617], ["H", "4f", 0.198, 0.1508, 0.8626], ["H", "4f", 0.2789, 0.0079, 0.4038], ["H", "4f", 0.3973, 0.6757, 0.5405], ["Cl", "2e", 0.1397, 0.25, 0.5194], ["Cl", "2e", 0.8164, 0.25, 0.9276]], "relaxed_in": "r²SCAN+rVV10", "starting_structure": "a measured one from the Crystallography Open Database"}, "values": {"sites": {"Zn": {"Vzz_1e21_V_per_m2": -4.52, "asymmetry": 0.02, "isotope": "67Zn", "quadrupole_coupling_size_MHz": 13.3, "highest_NQR_line_MHz": 4.0}, "C1": {"Vzz_1e21_V_per_m2": 3.33, "asymmetry": 0.71}, "C2": {"Vzz_1e21_V_per_m2": 3.54, "asymmetry": 0.76}, "C3": {"Vzz_1e21_V_per_m2": 3.58, "asymmetry": 0.79}, "C4": {"Vzz_1e21_V_per_m2": 2.42, "asymmetry": 0.55}, "C5": {"Vzz_1e21_V_per_m2": 3.46, "asymmetry": 0.27}, "O": {"Vzz_1e21_V_per_m2": -13.8, "asymmetry": 0.45, "isotope": "17O", "quadrupole_coupling_size_MHz": 8.51, "highest_NQR_line_MHz": 2.46}, "N1": {"Vzz_1e21_V_per_m2": -10.2, "asymmetry": 0.47, "isotope": "14N", "quadrupole_coupling_size_MHz": 5.06, "highest_NQR_line_MHz": 4.39}, "N2": {"Vzz_1e21_V_per_m2": -5.69, "asymmetry": 0.35, "isotope": "14N", "quadrupole_coupling_size_MHz": 2.81, "highest_NQR_line_MHz": 2.36}, "N3": {"Vzz_1e21_V_per_m2": -7.11, "asymmetry": 0.36, "isotope": "14N", "quadrupole_coupling_size_MHz": 3.51, "highest_NQR_line_MHz": 2.95}, "H1": {"Vzz_1e21_V_per_m2": 2.67, "asymmetry": 0.08, "isotope": "2H", "quadrupole_coupling_size_MHz": 0.184, "highest_NQR_line_MHz": 0.142}, "H2": {"Vzz_1e21_V_per_m2": 3.63, "asymmetry": 0.13, "isotope": "2H", "quadrupole_coupling_size_MHz": 0.251, "highest_NQR_line_MHz": 0.196}, "H3": {"Vzz_1e21_V_per_m2": 2.7, "asymmetry": 0.05, "isotope": "2H", "quadrupole_coupling_size_MHz": 0.187, "highest_NQR_line_MHz": 0.142}, "H4": {"Vzz_1e21_V_per_m2": 2.79, "asymmetry": 0.2, "isotope": "2H", "quadrupole_coupling_size_MHz": 0.193, "highest_NQR_line_MHz": 0.154}, "H5": {"Vzz_1e21_V_per_m2": 2.71, "asymmetry": 0.07, "isotope": "2H", "quadrupole_coupling_size_MHz": 0.188, "highest_NQR_line_MHz": 0.144}, "Cl1": {"Vzz_1e21_V_per_m2": 11.9, "asymmetry": 0.06, "Vzz_axis": "along c (towards a neighbouring Zn)", "isotope": "35Cl", "quadrupole_coupling_size_MHz": 23.4, "highest_NQR_line_MHz": 11.7}, "Cl2": {"Vzz_1e21_V_per_m2": 11.9, "asymmetry": 0.11, "Vzz_axis": "towards a neighbouring Zn", "isotope": "35Cl", "quadrupole_coupling_size_MHz": 23.6, "highest_NQR_line_MHz": 11.8}}}, "ground_state": {"method": "r²SCAN+rVV10", "program": "dft", "energy_above_hull_meV_per_atom": 194, "magnetic_order": "none"}, "notes_on_the_results": {"notes": ["By Löwdin's projections, Cl1's p orbital along the axis of Vzz holds 1.79 electrons, and the two across it 1.95 each on average; Cl2's p orbital along the axis of Vzz holds 1.79 electrons, and the two across it 1.96 each on average. These counts move charge from anions to cations, so they compare only between sites with like neighbours, and to about 0.03 electron. In our tests an imbalance of under 0.2 electron followed the gradient poorly.", "The remaining notes are on the crystal's structure and ground state.", "Its volume ends 7% smaller than in the measured structure from which it began. The calculation leaves out thermal and zero-point expansion."]}, "run_times": {"this_property": ["r²SCAN+rVV10 single point with electric field gradients (62 atoms, 60 k-points): 26 s on 16 vCPUs (Intel Xeon).", "r²SCAN+rVV10 single point (62 atoms, 60 k-points): 27 s on 16 vCPUs (AMD EPYC).", "Together these used 14 vCPU-minutes."]}}